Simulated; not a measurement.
{"material": "amorphous Mg₀.₅Sr₀.₅O₀.₆₁N₀.₂₆ on GaN", "family": "amorphous insulators on GaN and silicon carbide", "design": {"channel": "GaN", "host": "Mg", "guest": "Sr", "share": 0.5, "nitrogen": 0.3}, "what": "one periodic stack of amorphous Mg₀.₅Sr₀.₅O₀.₆₁N₀.₂₆ and GaN(0001), with two interfaces", "formula": "Ga120Mg34Sr34H18N140O47", "method": "Quenched from the melt with the learned potential PET-MAD, and partly relaxed in r²SCAN with the channel's inner planes held. The barriers use this stack's line-up, HSE06 edges for the channel, and dielectric-dependent PBE0 edges for the vibrating glass. The channel is two mirrored halves, whose backs are capped with hydrogen and face each other across a gap.", "check_against_measurements": {"summary": "Barriers for holes were compared with 18 photoemission values from three groups, mostly of simple oxides on GaN. A change of insulator within one group's values was 0.63 eV off, against 1.03 eV for predicting no change, but among the metal oxides alone it was hardly better than predicting no change. Barriers for electrons failed the same check (1.6 eV off, no better than no change), and oxynitrides, the interface's own dipole and the other properties are unchecked.", "properties": {"barrier for holes": {"bar": "missed, with an error in a change of 0.63 eV, where 0.5 was allowed and predicting no change gives 1.03", "least_change_taken_as_resolved": "0.65 eV"}}, "failed": {"barrier for electrons": "an error in a change of 1.63 eV, against a bar of 0.50 and 1.60 for predicting no change"}}, "caveats": ["By our own rule, a cell is partly crystallised if its cations' strongest Bragg peak is over half a perfect crystal's. Glassy ones have 0.15 to 0.4 of it, and some lie between.", "The hybrid's gaps of these glasses can miss those of real films by about 2 eV either way. Silica's is 9.9 eV against a measured 8.9 (Afanas'ev and Stesmans, 2000), and MgO's barriers on GaN are 2.3 eV for holes and 0.1 for electrons, against a measured 1.2 and 2.8 (Supardan and colleagues, 2019)."], "caution": "Some of these results are doubtful; see the notes after them.", "against_photoemission": "This very pair wasn't compared. In the check's MgO on GaN, the insulator's conduction edge over the channel's valence edge is 2.91 eV below one group's measured value, and the barrier for holes is 1.12 eV above one group's measured value. Nitrogen moves the valence edge, and this design may miss by another amount.", "quench_ps": 13.8, "partly_crystallised": false, "strongest_bragg_peak_of_the_cations": 0.141, "barriers_ev": {"electrons": null, "holes": null}, "r2scan_gap_at_one_k_point_ev": 0.096, "largest_force_left_ev_angstrom": 0.22, "structure_from_learned_potential": {"lattice_angstrom": [[9.567, 5.524, 0.0], [-9.567, 5.524, 0.0], [0.0, 0.0, 53.212]], "sites_fractional": [["Ga", 0.0033, 0.4966, 0.5282], ["Ga", 0.1694, 0.8315, 0.5322], ["Ga", 0.9973, 0.9927, 0.5297], ["Ga", 0.1635, 0.3314, 0.5286], ["Ga", 0.352, 0.6691, 0.5248], ["Ga", 0.3401, 0.1731, 0.5286], ["Ga", 0.4994, 0.5207, 0.5274], ["Ga", 0.6491, 0.8139, 0.5273], ["Ga", 0.4972, 0.0011, 0.519], ["Ga", 0.6658, 0.3387, 0.5148], ["Ga", 0.8302, 0.6613, 0.5281], ["Ga", 0.8243, 0.1599, 0.529], ["N", 0.1747, 0.666, 0.5175], ["N", 0.3299, 0.0018, 0.516], ["N", 0.1658, 0.1636, 0.5175], ["N", 0.3259, 0.4924, 0.5139], ["N", 0.5034, 0.8397, 0.5125], ["N", 0.4999, 0.3446, 0.5162], ["N", 0.672, 0.6659, 0.5136], ["N", 0.8249, 0.9906, 0.5183], ["N", 0.6655, 0.1686, 0.5139], ["N", 0.8401, 0.5009, 0.5146], ["N", 0.0013, 0.8287, 0.5173], ["N", 0.9939, 0.3255, 0.5167], ["Ga", 0.1679, 0.6675, 0.4793], ["Ga", 0.3292, 0.9993, 0.4779], ["Ga", 0.1652, 0.1661, 0.4794], ["Ga", 0.3314, 0.4979, 0.4775], ["Ga", 0.5006, 0.8321, 0.476], ["Ga", 0.4947, 0.3346, 0.4773], ["Ga", 0.6681, 0.6665, 0.4775], ["Ga", 0.8327, 0.998, 0.4794], ["Ga", 0.6688, 0.1651, 0.4758], ["Ga", 0.8395, 0.5057, 0.4769], ["Ga", 0.0006, 0.8334, 0.4796], ["Ga", 1.0, 0.3327, 0.479], ["N", 0.0, 0.5, 0.4664], ["N", 0.1667, 0.8333, 0.4664], ["N", 0.0, 0.0, 0.4664], ["N", 0.1667, 0.3333, 0.4664], ["N", 0.3333, 0.6667, 0.4664], ["N", 0.3333, 0.1667, 0.4664], ["N", 0.5, 0.5, 0.4664], ["N", 0.6667, 0.8333, 0.4664], ["N", 0.5, 0.0, 0.4664], ["N", 0.6667, 0.3333, 0.4664], ["N", 0.8333, 0.6667, 0.4664], ["N", 0.8333, 0.1667, 0.4664], ["Ga", 0.0, 0.5, 0.4297], ["Ga", 0.1667, 0.8333, 0.4297], ["Ga", 0.0, 0.0, 0.4297], ["Ga", 0.1667, 0.3333, 0.4297], ["Ga", 0.3333, 0.6667, 0.4297], ["Ga", 0.3333, 0.1667, 0.4297], ["Ga", 0.5, 0.5, 0.4297], ["Ga", 0.6667, 0.8333, 0.4297], ["Ga", 0.5, 0.0, 0.4297], ["Ga", 0.6667, 0.3333, 0.4297], ["Ga", 0.8333, 0.6667, 0.4297], ["Ga", 0.8333, 0.1667, 0.4297], ["N", 0.1667, 0.6667, 0.4176], ["N", 0.3333, 1.0, 0.4176], ["N", 0.1667, 0.1667, 0.4176], ["N", 0.3333, 0.5, 0.4176], ["N", 0.5, 0.8333, 0.4176], ["N", 0.5, 0.3333, 0.4176], ["N", 0.6667, 0.6667, 0.4176], ["N", 0.8333, 1.0, 0.4176], ["N", 0.6667, 0.1667, 0.4176], ["N", 0.8333, 0.5, 0.4176], ["N", 0.0, 0.8333, 0.4176], ["N", 1.0, 0.3333, 0.4176], ["Ga", 0.1667, 0.6667, 0.3809], ["Ga", 0.3333, 1.0, 0.3809], ["Ga", 0.1667, 0.1667, 0.3809], ["Ga", 0.3333, 0.5, 0.3809], ["Ga", 0.5, 0.8333, 0.3809], ["Ga", 0.5, 0.3333, 0.3809], ["Ga", 0.6667, 0.6667, 0.3809], ["Ga", 0.8333, 1.0, 0.3809], ["Ga", 0.6667, 0.1667, 0.3809], ["Ga", 0.8333, 0.5, 0.3809], ["Ga", 0.0, 0.8333, 0.3809], ["Ga", 1.0, 0.3333, 0.3809], ["N", 0.0, 0.5, 0.3688], ["N", 0.1667, 0.8333, 0.3688], ["N", 0.0, 0.0, 0.3688], ["N", 0.1667, 0.3333, 0.3688], ["N", 0.3333, 0.6667, 0.3688], ["N", 0.3333, 0.1667, 0.3688], ["N", 0.5, 0.5, 0.3688], ["N", 0.6667, 0.8333, 0.3688], ["N", 0.5, 0.0, 0.3688], ["N", 0.6667, 0.3333, 0.3688], ["N", 0.8333, 0.6667, 0.3688], ["N", 0.8333, 0.1667, 0.3688], ["Ga", 0.0, 0.5, 0.332], ["Ga", 0.1667, 0.8333, 0.332], ["Ga", 0.0, 0.0, 0.332], ["Ga", 0.1667, 0.3333, 0.332], ["Ga", 0.3333, 0.6667, 0.332], ["Ga", 0.3333, 0.1667, 0.332], ["Ga", 0.5, 0.5, 0.332], ["Ga", 0.6667, 0.8333, 0.332], ["Ga", 0.5, 0.0, 0.332], ["Ga", 0.6667, 0.3333, 0.332], ["Ga", 0.8333, 0.6667, 0.332], ["Ga", 0.8333, 0.1667, 0.332], ["N", 0.1667, 0.6667, 0.32], ["N", 0.3333, 1.0, 0.32], ["N", 0.1667, 0.1667, 0.32], ["N", 0.3333, 0.5, 0.32], ["N", 0.5, 0.8333, 0.32], ["N", 0.5, 0.3333, 0.32], ["N", 0.6667, 0.6667, 0.32], ["N", 0.8333, 1.0, 0.32], ["N", 0.6667, 0.1667, 0.32], ["N", 0.8333, 0.5, 0.32], ["N", 0.0, 0.8333, 0.32], ["N", 1.0, 0.3333, 0.32], ["H", 0.3333, 1.0, 0.3009], ["H", 0.1667, 0.1667, 0.3009], ["H", 0.3333, 0.5, 0.3009], ["H", 0.5, 0.8333, 0.3009], ["H", 0.6667, 0.6667, 0.3009], ["H", 0.6667, 0.1667, 0.3009], ["H", 0.8333, 0.5, 0.3009], ["H", 0.0, 0.8333, 0.3009], ["H", 1.0, 0.3333, 0.3009], ["Ga", 0.0013, 0.5212, 0.0018], ["Ga", 0.1453, 0.8156, 0.0013], ["Ga", 0.0045, 0.0063, 0.9985], ["Ga", 0.1667, 0.3439, 0.0085], ["Ga", 0.333, 0.676, 0.9973], ["Ga", 0.3291, 0.162, 0.007], ["Ga", 0.5056, 0.5034, 0.9978], ["Ga", 0.6762, 0.837, 0.9949], ["Ga", 0.4987, 0.0022, 0.9979], ["Ga", 0.6622, 0.3291, 0.009], ["Ga", 0.8498, 0.6701, 0.0003], ["Ga", 0.8385, 0.1708, 0.9983], ["N", 0.1755, 0.6699, 0.0144], ["N", 0.3244, 0.9919, 0.0106], ["N", 0.1682, 0.1746, 0.0127], ["N", 0.3396, 0.5089, 0.0103], ["N", 0.5055, 0.8364, 0.0096], ["N", 0.4953, 0.3319, 0.0123], ["N", 0.6745, 0.6677, 0.0097], ["N", 0.8371, 0.0048, 0.0107], ["N", 0.6673, 0.1641, 0.0119], ["N", 0.825, 0.4946, 0.0148], ["N", 0.9997, 0.8457, 0.0138], ["N", 0.9989, 0.3447, 0.0117], ["Ga", 0.1691, 0.6672, 0.05], ["Ga", 0.3326, 0.9958, 0.0492], ["Ga", 0.1641, 0.1646, 0.0506], ["Ga", 0.3374, 0.5052, 0.0491], ["Ga", 0.5017, 0.8332, 0.0472], ["Ga", 0.4992, 0.3353, 0.0507], ["Ga", 0.6691, 0.6689, 0.0475], ["Ga", 0.8328, 0.9989, 0.0477], ["Ga", 0.6668, 0.1631, 0.0496], ["Ga", 0.8344, 0.5018, 0.051], ["Ga", 0.9999, 0.8352, 0.0497], ["Ga", 0.9963, 0.3341, 0.0497], ["N", 0.0, 0.5, 0.0608], ["N", 0.1667, 0.8333, 0.0608], ["N", 0.0, 0.0, 0.0608], ["N", 0.1667, 0.3333, 0.0608], ["N", 0.3333, 0.6667, 0.0608], ["N", 0.3333, 0.1667, 0.0608], ["N", 0.5, 0.5, 0.0608], ["N", 0.6667, 0.8333, 0.0608], ["N", 0.5, 0.0, 0.0608], ["N", 0.6667, 0.3333, 0.0608], ["N", 0.8333, 0.6667, 0.0608], ["N", 0.8333, 0.1667, 0.0608], ["Ga", 0.0, 0.5, 0.0976], ["Ga", 0.1667, 0.8333, 0.0976], ["Ga", 0.0, 0.0, 0.0976], ["Ga", 0.1667, 0.3333, 0.0976], ["Ga", 0.3333, 0.6667, 0.0976], ["Ga", 0.3333, 0.1667, 0.0976], ["Ga", 0.5, 0.5, 0.0976], ["Ga", 0.6667, 0.8333, 0.0976], ["Ga", 0.5, 0.0, 0.0976], ["Ga", 0.6667, 0.3333, 0.0976], ["Ga", 0.8333, 0.6667, 0.0976], ["Ga", 0.8333, 0.1667, 0.0976], ["N", 0.1667, 0.6667, 0.1096], ["N", 0.3333, 1.0, 0.1096], ["N", 0.1667, 0.1667, 0.1096], ["N", 0.3333, 0.5, 0.1096], ["N", 0.5, 0.8333, 0.1096], ["N", 0.5, 0.3333, 0.1096], ["N", 0.6667, 0.6667, 0.1096], ["N", 0.8333, 1.0, 0.1096], ["N", 0.6667, 0.1667, 0.1096], ["N", 0.8333, 0.5, 0.1096], ["N", 0.0, 0.8333, 0.1096], ["N", 1.0, 0.3333, 0.1096], ["Ga", 0.1667, 0.6667, 0.1464], ["Ga", 0.3333, 1.0, 0.1464], ["Ga", 0.1667, 0.1667, 0.1464], ["Ga", 0.3333, 0.5, 0.1464], ["Ga", 0.5, 0.8333, 0.1464], ["Ga", 0.5, 0.3333, 0.1464], ["Ga", 0.6667, 0.6667, 0.1464], ["Ga", 0.8333, 1.0, 0.1464], ["Ga", 0.6667, 0.1667, 0.1464], ["Ga", 0.8333, 0.5, 0.1464], ["Ga", 0.0, 0.8333, 0.1464], ["Ga", 1.0, 0.3333, 0.1464], ["N", 0.0, 0.5, 0.1585], ["N", 0.1667, 0.8333, 0.1585], ["N", 0.0, 0.0, 0.1585], ["N", 0.1667, 0.3333, 0.1585], ["N", 0.3333, 0.6667, 0.1585], ["N", 0.3333, 0.1667, 0.1585], ["N", 0.5, 0.5, 0.1585], ["N", 0.6667, 0.8333, 0.1585], ["N", 0.5, 0.0, 0.1585], ["N", 0.6667, 0.3333, 0.1585], ["N", 0.8333, 0.6667, 0.1585], ["N", 0.8333, 0.1667, 0.1585], ["Ga", 0.0, 0.5, 0.1952], ["Ga", 0.1667, 0.8333, 0.1952], ["Ga", 0.0, 0.0, 0.1952], ["Ga", 0.1667, 0.3333, 0.1952], ["Ga", 0.3333, 0.6667, 0.1952], ["Ga", 0.3333, 0.1667, 0.1952], ["Ga", 0.5, 0.5, 0.1952], ["Ga", 0.6667, 0.8333, 0.1952], ["Ga", 0.5, 0.0, 0.1952], ["Ga", 0.6667, 0.3333, 0.1952], ["Ga", 0.8333, 0.6667, 0.1952], ["Ga", 0.8333, 0.1667, 0.1952], ["N", 0.1667, 0.6667, 0.2073], ["N", 0.3333, 1.0, 0.2073], ["N", 0.1667, 0.1667, 0.2073], ["N", 0.3333, 0.5, 0.2073], ["N", 0.5, 0.8333, 0.2073], ["N", 0.5, 0.3333, 0.2073], ["N", 0.6667, 0.6667, 0.2073], ["N", 0.8333, 1.0, 0.2073], ["N", 0.6667, 0.1667, 0.2073], ["N", 0.8333, 0.5, 0.2073], ["N", 0.0, 0.8333, 0.2073], ["N", 1.0, 0.3333, 0.2073], ["H", 0.3333, 1.0, 0.2264], ["H", 0.1667, 0.1667, 0.2264], ["H", 0.3333, 0.5, 0.2264], ["H", 0.5, 0.8333, 0.2264], ["H", 0.6667, 0.6667, 0.2264], ["H", 0.6667, 0.1667, 0.2264], ["H", 0.8333, 0.5, 0.2264], ["H", 0.0, 0.8333, 0.2264], ["H", 1.0, 0.3333, 0.2264], ["Sr", 0.6582, 0.5108, 0.7174], ["O", 0.684, 0.7611, 0.625], ["O", 0.1408, 0.8406, 0.9259], ["N", 0.985, 0.7228, 0.6129], ["Sr", 0.3327, 0.1607, 0.8368], ["N", 0.844, 0.0983, 0.6212], ["Mg", 0.4037, 0.026, 0.6655], ["O", 0.8137, 0.2666, 0.7794], ["O", 0.01, 0.5311, 0.927], ["O", 0.5113, 0.5935, 0.8123], ["O", 0.7145, 0.623, 0.758], ["Sr", 0.9833, 0.0982, 0.8484], ["O", 0.4299, 0.4687, 0.6227], ["Sr", 0.5329, 0.4368, 0.7834], ["Sr", 0.5979, 0.5733, 0.5907], ["O", 0.8407, 0.2424, 0.6793], ["Sr", 0.9814, 0.8784, 0.736], ["Sr", 0.6536, 0.5632, 0.8439], ["Sr", 0.7007, 0.8644, 0.9027], ["Mg", 0.9152, 0.3064, 0.7142], ["O", 0.0169, 0.8023, 0.6982], ["Mg", 0.8488, 0.7838, 0.6838], ["O", 0.8066, 0.5678, 0.8112], ["Sr", 0.2414, 0.4528, 0.831], ["N", 0.4221, 0.595, 0.6711], ["N", 0.1515, 0.6091, 0.7975], ["O", 0.4956, 0.4796, 0.9638], ["N", 0.3971, 0.9677, 0.7632], ["O", 0.8689, 0.1954, 0.9645], ["Sr", 0.2804, 0.6462, 0.915], ["Mg", 0.1906, 0.1797, 0.5737], ["O", 0.2424, 0.8239, 0.6637], ["Mg", 0.3719, 0.1641, 0.7089], ["N", 0.219, 0.2615, 0.8605], ["Mg", 0.0352, 0.1056, 0.6306], ["Mg", 0.1136, 0.6949, 0.9495], ["O", 0.6914, 0.8808, 0.7709], ["Mg", 0.2821, 0.4784, 0.6407], ["Sr", 0.4342, 0.0554, 0.9226], ["O", 0.7861, 0.1164, 0.7282], ["Mg", 0.6281, 0.6437, 0.9453], ["Mg", 0.9846, 0.6568, 0.5759], ["O", 0.6744, 0.6297, 0.9101], ["O", 0.4816, 0.0371, 0.6308], ["Mg", 0.8606, 0.5245, 0.6237], ["Sr", 0.4513, 0.7722, 0.7841], ["Mg", 0.8783, 0.0362, 0.9487], ["N", 0.9909, 0.6595, 0.9787], ["Mg", 0.1015, 0.0401, 0.7935], ["O", 0.1678, 0.0933, 0.6071], ["Sr", 0.0497, 0.7324, 0.8221], ["N", 0.6554, 0.3864, 0.6165], ["Mg", 0.6333, 0.7435, 0.7436], ["O", 0.7323, 0.7691, 0.7121], ["Sr", 0.7098, 0.3497, 0.5715], ["O", 0.0032, 0.0023, 0.5652], ["Mg", 0.7723, 0.9435, 0.6476], ["Sr", 0.7068, 0.357, 0.6656], ["O", 0.2982, 0.2012, 0.79], ["O", 0.0464, 0.0398, 0.9648], ["Sr", 0.3929, 0.0106, 0.5833], ["N", 0.7597, 0.3225, 0.6146], ["Mg", 0.9487, 0.3151, 0.6487], ["O", 0.2396, 0.6118, 0.6213], ["Mg", 0.8137, 0.0767, 0.7629], ["O", 0.9965, 0.1294, 0.7789], ["Mg", 0.6954, 0.3418, 0.881], ["Mg", 0.9891, 0.2948, 0.7933], ["Sr", 0.7986, 0.7768, 0.7943], ["O", 0.517, 0.0922, 0.6993], ["O", 0.8855, 0.4846, 0.8713], ["Mg", 0.1527, 0.2029, 0.8972], ["Sr", 0.4406, 0.7936, 0.643], ["Sr", 0.4395, 0.3926, 0.8949], ["Mg", 0.5103, 0.8594, 0.9522], ["O", 0.824, 0.4268, 0.7213], ["O", 0.1163, 0.2967, 0.6462], ["N", 0.5011, 0.6737, 0.5533], ["N", 0.6851, 0.8395, 0.959], ["Mg", 0.57, 0.586, 0.6485], ["O", 0.4798, 0.2951, 0.7407], ["Mg", 0.198, 0.8151, 0.7692], ["Sr", 0.3851, 0.239, 0.629], ["Sr", 0.9853, 0.3536, 0.8973], ["Sr", 0.966, 0.2968, 0.5892], ["O", 0.6722, 0.2634, 0.9134], ["O", 0.3685, 0.1896, 0.5634], ["Sr", 0.7734, 0.9441, 0.5827], ["O", 0.6306, 0.9139, 0.6735], ["Sr", 0.7984, 0.3547, 0.8274], ["Mg", 0.2091, 0.5621, 0.7442], ["O", 0.1312, 0.6871, 0.7405], ["Mg", 0.5645, 0.7467, 0.6944], ["O", 0.0519, 0.9551, 0.827], ["O", 0.9684, 0.5096, 0.6524], ["Mg", 0.1281, 0.9259, 0.6699], ["N", 0.1653, 0.5119, 0.7841], ["O", 0.0449, 0.8472, 0.7791], ["O", 0.493, 0.8625, 0.916], ["Mg", 0.1239, 0.6854, 0.636], ["O", 0.1736, 0.3426, 0.5643], ["N", 0.5629, 0.3274, 0.8549], ["Sr", 0.7984, 0.3537, 0.9492], ["Sr", 0.2468, 0.3176, 0.9498], ["O", 0.9884, 0.491, 0.5639], ["O", 0.3064, 0.698, 0.9629], ["Mg", 0.6787, 0.1257, 0.6229], ["Mg", 0.6915, 0.0745, 0.6945], ["O", 0.2823, 0.1692, 0.9208], ["O", 0.5042, 0.0249, 0.9643], ["Mg", 0.1016, 0.9943, 0.9307], ["Mg", 0.8642, 0.7692, 0.6342], ["O", 0.984, 0.2965, 0.8296], ["Sr", 0.361, 0.8604, 0.7202], ["O", 0.2019, 0.0944, 0.7325], ["N", 0.2998, 0.1331, 0.6732], ["N", 0.1271, 0.3974, 0.7184], ["Sr", 0.0406, 0.6062, 0.6952], ["O", 0.7372, 0.601, 0.6664], ["Sr", 0.9237, 0.6614, 0.9033], ["N", 0.2294, 0.4118, 0.9109], ["O", 0.7985, 0.614, 0.5622], ["N", 0.9525, 0.9425, 0.6578], ["Mg", 0.3395, 0.1156, 0.7603], ["Mg", 0.3149, 0.5221, 0.7025], ["Sr", 0.1996, 0.2848, 0.7522], ["Sr", 0.9105, 0.5285, 0.7644], ["N", 0.9547, 0.0493, 0.9111], ["Sr", 0.1029, 0.1825, 0.6858], ["N", 0.4274, 0.6703, 0.732], ["Sr", 0.2533, 0.5968, 0.5778], ["Mg", 0.0753, 0.9081, 0.5905], ["O", 0.7745, 0.1478, 0.5628], ["Sr", 0.6303, 0.1885, 0.7457], ["N", 0.1777, 0.8267, 0.5677]]}, "structure_after_r2scan": {"lattice_angstrom": [[9.567, 5.524, 0.0], [-9.567, 5.524, 0.0], [0.0, 0.0, 53.212]], "sites_fractional": [["Ga", 0.0038, 0.4957, 0.5281], ["Ga", 0.1717, 0.8329, 0.5326], ["Ga", 0.9958, 0.9905, 0.5298], ["Ga", 0.1637, 0.33, 0.5289], ["Ga", 0.355, 0.6702, 0.5243], ["Ga", 0.3378, 0.1669, 0.5284], ["Ga", 0.4993, 0.5188, 0.5274], ["Ga", 0.6459, 0.8121, 0.5269], ["Ga", 0.4997, 0.9972, 0.5324], ["Ga", 0.6653, 0.3356, 0.5156], ["Ga", 0.8301, 0.6589, 0.5279], ["Ga", 0.8286, 0.1621, 0.5289], ["N", 0.175, 0.6647, 0.5175], ["N", 0.3331, 0.9994, 0.5164], ["N", 0.1637, 0.1618, 0.5172], ["N", 0.3255, 0.4905, 0.5137], ["N", 0.5037, 0.8427, 0.5128], ["N", 0.4988, 0.3424, 0.5158], ["N", 0.6723, 0.6645, 0.5134], ["N", 0.8254, 0.9897, 0.518], ["N", 0.6651, 0.1662, 0.515], ["N", 0.8403, 0.4995, 0.5141], ["N", 0.0002, 0.8272, 0.5171], ["N", 0.9972, 0.3268, 0.5159], ["Ga", 0.1684, 0.668, 0.4798], ["Ga", 0.3332, 0.9985, 0.48], ["Ga", 0.1656, 0.1657, 0.4798], ["Ga", 0.3313, 0.4981, 0.4777], ["Ga", 0.5008, 0.8356, 0.4775], ["Ga", 0.4947, 0.3342, 0.4778], ["Ga", 0.6681, 0.6669, 0.4778], ["Ga", 0.8323, 0.9976, 0.4799], ["Ga", 0.6658, 0.161, 0.4781], ["Ga", 0.8386, 0.5045, 0.4773], ["Ga", 0.0014, 0.8334, 0.48], ["Ga", 1.0, 0.3325, 0.4792], ["N", 0.0, 0.5, 0.4664], ["N", 0.1667, 0.8333, 0.4664], ["N", 0.0, 0.0, 0.4664], ["N", 0.1667, 0.3333, 0.4664], ["N", 0.3333, 0.6667, 0.4664], ["N", 0.3333, 0.1667, 0.4664], ["N", 0.5, 0.5, 0.4664], ["N", 0.6667, 0.8333, 0.4664], ["N", 0.5, 0.0, 0.4664], ["N", 0.6667, 0.3333, 0.4664], ["N", 0.8333, 0.6667, 0.4664], ["N", 0.8333, 0.1667, 0.4664], ["Ga", 0.0, 0.5, 0.4297], ["Ga", 0.1667, 0.8333, 0.4297], ["Ga", 0.0, 0.0, 0.4297], ["Ga", 0.1667, 0.3333, 0.4297], ["Ga", 0.3333, 0.6667, 0.4297], ["Ga", 0.3333, 0.1667, 0.4297], ["Ga", 0.5, 0.5, 0.4297], ["Ga", 0.6667, 0.8333, 0.4297], ["Ga", 0.5, 0.0, 0.4297], ["Ga", 0.6667, 0.3333, 0.4297], ["Ga", 0.8333, 0.6667, 0.4297], ["Ga", 0.8333, 0.1667, 0.4297], ["N", 0.1667, 0.6667, 0.4176], ["N", 0.3333, 1.0, 0.4176], ["N", 0.1667, 0.1667, 0.4176], ["N", 0.3333, 0.5, 0.4176], ["N", 0.5, 0.8333, 0.4176], ["N", 0.5, 0.3333, 0.4176], ["N", 0.6667, 0.6667, 0.4176], ["N", 0.8333, 1.0, 0.4176], ["N", 0.6667, 0.1667, 0.4176], ["N", 0.8333, 0.5, 0.4176], ["N", 0.0, 0.8333, 0.4176], ["N", 1.0, 0.3333, 0.4176], ["Ga", 0.1667, 0.6667, 0.3809], ["Ga", 0.3333, 1.0, 0.3809], ["Ga", 0.1667, 0.1667, 0.3809], ["Ga", 0.3333, 0.5, 0.3809], ["Ga", 0.5, 0.8333, 0.3809], ["Ga", 0.5, 0.3333, 0.3809], ["Ga", 0.6667, 0.6667, 0.3809], ["Ga", 0.8333, 1.0, 0.3809], ["Ga", 0.6667, 0.1667, 0.3809], ["Ga", 0.8333, 0.5, 0.3809], ["Ga", 0.0, 0.8333, 0.3809], ["Ga", 1.0, 0.3333, 0.3809], ["N", 0.0, 0.5, 0.3688], ["N", 0.1667, 0.8333, 0.3688], ["N", 0.0, 0.0, 0.3688], ["N", 0.1667, 0.3333, 0.3688], ["N", 0.3333, 0.6667, 0.3688], ["N", 0.3333, 0.1667, 0.3688], ["N", 0.5, 0.5, 0.3688], ["N", 0.6667, 0.8333, 0.3688], ["N", 0.5, 0.0, 0.3688], ["N", 0.6667, 0.3333, 0.3688], ["N", 0.8333, 0.6667, 0.3688], ["N", 0.8333, 0.1667, 0.3688], ["Ga", 0.0, 0.5, 0.332], ["Ga", 0.1667, 0.8333, 0.332], ["Ga", 0.0, 0.0, 0.332], ["Ga", 0.1667, 0.3333, 0.332], ["Ga", 0.3333, 0.6667, 0.332], ["Ga", 0.3333, 0.1667, 0.332], ["Ga", 0.5, 0.5, 0.332], ["Ga", 0.6667, 0.8333, 0.332], ["Ga", 0.5, 0.0, 0.332], ["Ga", 0.6667, 0.3333, 0.332], ["Ga", 0.8333, 0.6667, 0.332], ["Ga", 0.8333, 0.1667, 0.332], ["N", 0.1667, 0.6667, 0.32], ["N", 0.3333, 1.0, 0.32], ["N", 0.1667, 0.1667, 0.32], ["N", 0.3333, 0.5, 0.32], ["N", 0.5, 0.8333, 0.32], ["N", 0.5, 0.3333, 0.32], ["N", 0.6667, 0.6667, 0.32], ["N", 0.8333, 1.0, 0.32], ["N", 0.6667, 0.1667, 0.32], ["N", 0.8333, 0.5, 0.32], ["N", 0.0, 0.8333, 0.32], ["N", 1.0, 0.3333, 0.32], ["H", 0.3333, 1.0, 0.3009], ["H", 0.1667, 0.1667, 0.3009], ["H", 0.3333, 0.5, 0.3009], ["H", 0.5, 0.8333, 0.3009], ["H", 0.6667, 0.6667, 0.3009], ["H", 0.6667, 0.1667, 0.3009], ["H", 0.8333, 0.5, 0.3009], ["H", 0.0, 0.8333, 0.3009], ["H", 1.0, 0.3333, 0.3009], ["Ga", 0.996, 0.5207, 0.0011], ["Ga", 0.1445, 0.8156, 0.0003], ["Ga", 0.0029, 0.0046, 0.9986], ["Ga", 0.1649, 0.3415, 0.0084], ["Ga", 0.3295, 0.6735, 0.997], ["Ga", 0.3333, 0.1659, 0.0059], ["Ga", 0.4984, 0.4974, 0.9971], ["Ga", 0.6744, 0.8358, 0.9946], ["Ga", 0.5021, 0.0067, 0.9979], ["Ga", 0.6703, 0.3405, 0.9956], ["Ga", 0.8485, 0.6649, 0.9996], ["Ga", 0.8341, 0.1716, 0.9979], ["N", 0.1733, 0.6694, 0.014], ["N", 0.3238, 0.9925, 0.0104], ["N", 0.1673, 0.1726, 0.0125], ["N", 0.3364, 0.508, 0.0107], ["N", 0.5032, 0.8347, 0.0093], ["N", 0.4979, 0.3344, 0.0117], ["N", 0.6712, 0.6656, 0.0087], ["N", 0.8358, 0.0044, 0.0104], ["N", 0.6673, 0.1685, 0.0113], ["N", 0.8251, 0.4957, 0.015], ["N", 0.9978, 0.8432, 0.0135], ["N", 0.9981, 0.3443, 0.0113], ["Ga", 0.1681, 0.6667, 0.0495], ["Ga", 0.3325, 0.9962, 0.0486], ["Ga", 0.1651, 0.1646, 0.0502], ["Ga", 0.3378, 0.5053, 0.0488], ["Ga", 0.5015, 0.8339, 0.0468], ["Ga", 0.5036, 0.3363, 0.0486], ["Ga", 0.6689, 0.6678, 0.0468], ["Ga", 0.8322, 0.9996, 0.0473], ["Ga", 0.6669, 0.1678, 0.0476], ["Ga", 0.8315, 0.4992, 0.0498], ["Ga", 0.9991, 0.834, 0.0492], ["Ga", 0.9953, 0.3344, 0.0491], ["N", 0.0, 0.5, 0.0608], ["N", 0.1667, 0.8333, 0.0608], ["N", 0.0, 0.0, 0.0608], ["N", 0.1667, 0.3333, 0.0608], ["N", 0.3333, 0.6667, 0.0608], ["N", 0.3333, 0.1667, 0.0608], ["N", 0.5, 0.5, 0.0608], ["N", 0.6667, 0.8333, 0.0608], ["N", 0.5, 0.0, 0.0608], ["N", 0.6667, 0.3333, 0.0608], ["N", 0.8333, 0.6667, 0.0608], ["N", 0.8333, 0.1667, 0.0608], ["Ga", 0.0, 0.5, 0.0976], ["Ga", 0.1667, 0.8333, 0.0976], ["Ga", 0.0, 0.0, 0.0976], ["Ga", 0.1667, 0.3333, 0.0976], ["Ga", 0.3333, 0.6667, 0.0976], ["Ga", 0.3333, 0.1667, 0.0976], ["Ga", 0.5, 0.5, 0.0976], ["Ga", 0.6667, 0.8333, 0.0976], ["Ga", 0.5, 0.0, 0.0976], ["Ga", 0.6667, 0.3333, 0.0976], ["Ga", 0.8333, 0.6667, 0.0976], ["Ga", 0.8333, 0.1667, 0.0976], ["N", 0.1667, 0.6667, 0.1096], ["N", 0.3333, 1.0, 0.1096], ["N", 0.1667, 0.1667, 0.1096], ["N", 0.3333, 0.5, 0.1096], ["N", 0.5, 0.8333, 0.1096], ["N", 0.5, 0.3333, 0.1096], ["N", 0.6667, 0.6667, 0.1096], ["N", 0.8333, 1.0, 0.1096], ["N", 0.6667, 0.1667, 0.1096], ["N", 0.8333, 0.5, 0.1096], ["N", 0.0, 0.8333, 0.1096], ["N", 1.0, 0.3333, 0.1096], ["Ga", 0.1667, 0.6667, 0.1464], ["Ga", 0.3333, 1.0, 0.1464], ["Ga", 0.1667, 0.1667, 0.1464], ["Ga", 0.3333, 0.5, 0.1464], ["Ga", 0.5, 0.8333, 0.1464], ["Ga", 0.5, 0.3333, 0.1464], ["Ga", 0.6667, 0.6667, 0.1464], ["Ga", 0.8333, 1.0, 0.1464], ["Ga", 0.6667, 0.1667, 0.1464], ["Ga", 0.8333, 0.5, 0.1464], ["Ga", 0.0, 0.8333, 0.1464], ["Ga", 1.0, 0.3333, 0.1464], ["N", 0.0, 0.5, 0.1585], ["N", 0.1667, 0.8333, 0.1585], ["N", 0.0, 0.0, 0.1585], ["N", 0.1667, 0.3333, 0.1585], ["N", 0.3333, 0.6667, 0.1585], ["N", 0.3333, 0.1667, 0.1585], ["N", 0.5, 0.5, 0.1585], ["N", 0.6667, 0.8333, 0.1585], ["N", 0.5, 0.0, 0.1585], ["N", 0.6667, 0.3333, 0.1585], ["N", 0.8333, 0.6667, 0.1585], ["N", 0.8333, 0.1667, 0.1585], ["Ga", 0.0, 0.5, 0.1952], ["Ga", 0.1667, 0.8333, 0.1952], ["Ga", 0.0, 0.0, 0.1952], ["Ga", 0.1667, 0.3333, 0.1952], ["Ga", 0.3333, 0.6667, 0.1952], ["Ga", 0.3333, 0.1667, 0.1952], ["Ga", 0.5, 0.5, 0.1952], ["Ga", 0.6667, 0.8333, 0.1952], ["Ga", 0.5, 0.0, 0.1952], ["Ga", 0.6667, 0.3333, 0.1952], ["Ga", 0.8333, 0.6667, 0.1952], ["Ga", 0.8333, 0.1667, 0.1952], ["N", 0.1667, 0.6667, 0.2073], ["N", 0.3333, 1.0, 0.2073], ["N", 0.1667, 0.1667, 0.2073], ["N", 0.3333, 0.5, 0.2073], ["N", 0.5, 0.8333, 0.2073], ["N", 0.5, 0.3333, 0.2073], ["N", 0.6667, 0.6667, 0.2073], ["N", 0.8333, 1.0, 0.2073], ["N", 0.6667, 0.1667, 0.2073], ["N", 0.8333, 0.5, 0.2073], ["N", 0.0, 0.8333, 0.2073], ["N", 1.0, 0.3333, 0.2073], ["H", 0.3333, 1.0, 0.2264], ["H", 0.1667, 0.1667, 0.2264], ["H", 0.3333, 0.5, 0.2264], ["H", 0.5, 0.8333, 0.2264], ["H", 0.6667, 0.6667, 0.2264], ["H", 0.6667, 0.1667, 0.2264], ["H", 0.8333, 0.5, 0.2264], ["H", 0.0, 0.8333, 0.2264], ["H", 1.0, 0.3333, 0.2264], ["Sr", 0.639, 0.4811, 0.7217], ["O", 0.6773, 0.7592, 0.6246], ["O", 0.1416, 0.8405, 0.9252], ["N", 0.97, 0.7025, 0.6138], ["Sr", 0.3337, 0.1249, 0.8387], ["N", 0.8456, 0.1011, 0.6236], ["Mg", 0.4004, 0.0092, 0.6677], ["O", 0.8122, 0.2436, 0.7813], ["O", 0.0166, 0.5283, 0.9229], ["O", 0.5213, 0.5779, 0.8138], ["O", 0.6982, 0.5963, 0.7592], ["Sr", 0.9642, 0.0631, 0.8508], ["O", 0.423, 0.4596, 0.6218], ["Sr", 0.5372, 0.406, 0.7885], ["Sr", 0.5917, 0.5562, 0.5897], ["O", 0.8418, 0.2112, 0.6819], ["Sr", 0.982, 0.8457, 0.7374], ["Sr", 0.6704, 0.5489, 0.8454], ["Sr", 0.6949, 0.8575, 0.9052], ["Mg", 0.9138, 0.282, 0.7169], ["O", 0.0106, 0.7778, 0.6978], ["Mg", 0.842, 0.7572, 0.6834], ["O", 0.7948, 0.5285, 0.8082], ["Sr", 0.2488, 0.4206, 0.8341], ["N", 0.4169, 0.5748, 0.6708], ["N", 0.1463, 0.5876, 0.7961], ["O", 0.4667, 0.4806, 0.9627], ["N", 0.3899, 0.941, 0.7638], ["O", 0.8763, 0.1927, 0.9641], ["Sr", 0.2815, 0.6477, 0.9121], ["Mg", 0.1842, 0.1759, 0.5747], ["O", 0.235, 0.8045, 0.6631], ["Mg", 0.361, 0.1384, 0.7121], ["N", 0.2015, 0.2132, 0.8582], ["Mg", 0.0342, 0.0922, 0.6322], ["Mg", 0.1144, 0.6881, 0.9483], ["O", 0.6828, 0.8581, 0.7721], ["Mg", 0.2765, 0.4638, 0.6413], ["Sr", 0.4152, 0.0459, 0.9244], ["O", 0.7838, 0.0929, 0.7309], ["Mg", 0.627, 0.6378, 0.9474], ["Mg", 0.9728, 0.6409, 0.5773], ["O", 0.6735, 0.6263, 0.9118], ["O", 0.4832, 0.0288, 0.6335], ["Mg", 0.8245, 0.5083, 0.63], ["Sr", 0.437, 0.7246, 0.7883], ["Mg", 0.8749, 0.0297, 0.949], ["N", 0.9942, 0.6634, 0.9773], ["Mg", 0.0835, 0.0055, 0.7973], ["O", 0.1666, 0.0806, 0.6077], ["Sr", 0.0299, 0.6866, 0.8243], ["N", 0.6369, 0.3674, 0.6123], ["Mg", 0.6276, 0.7251, 0.7443], ["O", 0.7227, 0.7357, 0.7118], ["Sr", 0.7041, 0.3248, 0.5697], ["O", 0.9978, 0.9963, 0.5653], ["Mg", 0.768, 0.9367, 0.649], ["Sr", 0.7123, 0.3282, 0.6757], ["O", 0.2842, 0.1632, 0.7931], ["O", 0.0408, 0.0336, 0.9647], ["Sr", 0.3727, 0.0128, 0.5868], ["N", 0.7461, 0.3191, 0.6125], ["Mg", 0.9477, 0.2889, 0.6515], ["O", 0.2253, 0.5899, 0.6212], ["Mg", 0.8112, 0.0565, 0.7664], ["O", 0.9911, 0.109, 0.783], ["Mg", 0.6826, 0.3293, 0.8785], ["Mg", 0.9928, 0.2821, 0.7971], ["Sr", 0.7862, 0.7493, 0.7959], ["O", 0.5199, 0.0758, 0.7008], ["O", 0.866, 0.4934, 0.8685], ["Mg", 0.1568, 0.1963, 0.8955], ["Sr", 0.4333, 0.7784, 0.6433], ["Sr", 0.4589, 0.3851, 0.9028], ["Mg", 0.5025, 0.8507, 0.9522], ["O", 0.8158, 0.4025, 0.7194], ["O", 0.1195, 0.2794, 0.6483], ["N", 0.4994, 0.6667, 0.5523], ["N", 0.6826, 0.8372, 0.9584], ["Mg", 0.5662, 0.5778, 0.647], ["O", 0.4704, 0.2642, 0.7435], ["Mg", 0.1955, 0.7794, 0.7722], ["Sr", 0.3823, 0.2346, 0.6323], ["Sr", 0.0037, 0.3684, 0.8875], ["Sr", 0.9736, 0.3122, 0.5931], ["O", 0.6215, 0.2752, 0.9115], ["O", 0.3592, 0.1897, 0.5628], ["Sr", 0.7689, 0.9511, 0.5833], ["O", 0.6221, 0.8911, 0.6749], ["Sr", 0.775, 0.3148, 0.8253], ["Mg", 0.2091, 0.5389, 0.7452], ["O", 0.129, 0.6636, 0.7408], ["Mg", 0.5556, 0.722, 0.6952], ["O", 0.9837, 0.8887, 0.8275], ["O", 0.9545, 0.4787, 0.6539], ["Mg", 0.1226, 0.907, 0.6704], ["N", 0.1687, 0.479, 0.7839], ["O", 0.0471, 0.8229, 0.7804], ["O", 0.4897, 0.8638, 0.9156], ["Mg", 0.1058, 0.659, 0.6361], ["O", 0.1718, 0.3416, 0.5643], ["N", 0.5677, 0.3054, 0.8484], ["Sr", 0.7948, 0.3309, 0.9433], ["Sr", 0.2146, 0.3224, 0.9478], ["O", 0.991, 0.4878, 0.5632], ["O", 0.3006, 0.6875, 0.962], ["Mg", 0.6771, 0.1265, 0.6241], ["Mg", 0.6892, 0.0459, 0.6976], ["O", 0.2722, 0.1689, 0.9224], ["O", 0.4976, 0.0143, 0.964], ["Mg", 0.0972, 0.9919, 0.9314], ["Mg", 0.856, 0.7613, 0.634], ["O", 0.9772, 0.2835, 0.8344], ["Sr", 0.3604, 0.8391, 0.7225], ["O", 0.1904, 0.0712, 0.7345], ["N", 0.2942, 0.1121, 0.6758], ["N", 0.1261, 0.3731, 0.7192], ["Sr", 0.0463, 0.5888, 0.6962], ["O", 0.7446, 0.5889, 0.6597], ["Sr", 0.9179, 0.6592, 0.9043], ["N", 0.2341, 0.4127, 0.9048], ["O", 0.7928, 0.603, 0.5612], ["N", 0.9464, 0.9275, 0.6585], ["Mg", 0.3223, 0.0815, 0.7632], ["Mg", 0.3119, 0.4983, 0.7028], ["Sr", 0.1935, 0.2654, 0.757], ["Sr", 0.9116, 0.503, 0.7665], ["N", 0.9517, 0.0457, 0.91], ["Sr", 0.097, 0.1596, 0.6891], ["N", 0.4253, 0.6513, 0.7304], ["Sr", 0.2563, 0.6011, 0.5774], ["Mg", 0.0614, 0.894, 0.5906], ["O", 0.8099, 0.1632, 0.5631], ["Sr", 0.6185, 0.1553, 0.7488], ["N", 0.1641, 0.8182, 0.568]]}, "definitions": "The barrier for holes is the channel's valence edge less the insulator's, and that for electrons is the insulator's conduction edge less the channel's. By our own rule, the glass's valence edge passes over one filled level for every 20 anions, which in oxides usually puts it 0.2 to 0.7 eV under the highest, and with nitrogen can put it further. Its conduction edge passes over up to as many empty levels that are spread over fewer than ten atoms.", "notes_on_the_results": {"known_limit": "Against 12 measured cases on GaN and SiC, ten of this method's conduction edges were within about 0.8 eV, as often high as low. MgO's was about 3 eV too low, and that of an oxide of Al and Ti 1.5 eV too high. So a change in the barrier for electrons between insulators was no better than predicting none. ", "why_null": "On GaN, this method put the conduction edge about 3 eV too low for MgO, and 1.5 eV too high for an oxide of Al and Ti, so it gives no barrier for electrons for insulators like those. Most of this design's stacks have no gap, so charge can cross their interfaces and pin the line-up. The mean barriers are left null, as are those of each stack with no gap."}, "run_times": ["r²SCAN and HSE06 on the channel's crystal (4 atoms): 11 s on 16 vCPUs (Intel Xeon).", "melt, quench and vibrations of the glass with PET-MAD, 6 runs (116 atoms): 2,055 to 2,595 s each on 4 vCPUs (AMD EPYC).", "r²SCAN relaxation of the glass in the DFT code, 6 runs (116 atoms): 196 to 505 s each on 16 vCPUs (AMD EPYC, Intel Xeon).", "levels of the glass in the DFT code, once with HSE06 and twice with dielectric-dependent PBE0, 5 runs (116 atoms): 352 to 1,604 s each on 16 vCPUs (AMD EPYC, Intel Xeon).", "melt and quench of the insulator on the channel with PET-MAD, 10 runs (303 atoms): 872 to 2,038 s each on 16 vCPUs (AMD EPYC, Intel Xeon).", "r²SCAN relaxation of the stack in the DFT code, 10 runs (393 atoms): 488 to 1,512 s each on 16 vCPUs (AMD EPYC, Intel Xeon)."]}